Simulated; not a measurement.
{"formula": "Rb2PaAt6", "space_group": "Fm-3m", "property": "electric field gradients and quadrupole couplings", "method": {"name": "r²SCAN+rVV10", "program": "dft", "known_error": "In our tests on 74 crystals, none a known magnet or with a U, 83 quadrupole couplings lay typically 10% from the measured ones, but small ones can be far off, and in four salts with nearly degenerate d orbitals Fe's Mössbauer splittings were mostly 1.6 to 3 times too large."}, "notes": ["The gradients are for atoms at rest. Vzz is the tensor's principal value of largest size.", "Spin–orbit coupling is left out, which can move the gradients at and beside Pa and At. In our tests it moved some heavy elements' by next to nothing, and Bi's in Bi₂Se₃ by over half.", "We haven't compared a gradient at At with measurement, so the known error doesn't cover it.", "The gradients are those of the magnetic state, whose order, uneven filling of the orbitals or slight distortion can give a site a gradient or an asymmetry that the structure's symmetry forbids. Where it makes a site's atoms differ, the largest is given.", "The remaining notes are on the crystal's structure and ground state.", "Nearly all the compounds of At from which the hull is built are copies of like elements' compounds, so a missing competing phase is likelier than usual.", "Few compounds of Pa have been made, so a missing competing phase is likelier than usual.", "Spin–orbit coupling, left out unless a result names it, is strong in At. In our r²SCAN tests it raised four astatides' formation energies by 0.2 eV per At atom, lowered KAtF₄'s by as much, and narrowed the astatides' gaps by up to 0.9 eV.", "A partly filled 5f shell has several states in r²SCAN, and a calculation can end in one that is up to 0.1 eV per atom above the lowest, with another gap and another ranking of the magnetic orders.", "With moments on an open 5f shell, the gap in r²SCAN+rVV10 was typically one to two thirds of HSE06's in our tests, both without spin–orbit coupling, which may narrow them.", "With spin–orbit coupling a gap in r²SCAN+rVV10 is usually too narrow, so it needn't be nearer the real one than the gap without.", "r²SCAN+rVV10 can choose the wrong magnetic order, or give one to a crystal that really has none."], "caution": "The crystal's structure or ground state is in some doubt; see the notes after the results.", "values": {"sites": {"Rb": {"Vzz_1e21_V_per_m2": 0.0}, "Pa": {"Vzz_1e21_V_per_m2": null}, "At": {"Vzz_1e21_V_per_m2": 13.9, "asymmetry": 0.0, "Vzz_axis": "along ⟨100⟩ (towards a neighbouring Pa)"}}}, "structure": {"cell": {"a": 12.08}, "sites": [["Rb", "8c", 0.25, 0.25, 0.25], ["Pa", "4a", 0, 0, 0], ["At", "24e", 0.2574, 0, 0]], "relaxed_in": "r²SCAN+rVV10", "starting_structure": "a guess, made by putting other elements into another crystal's structure, with its cell estimated from like compounds, by learned potentials and a fit to DFT's volumes"}, "ground_state": {"method": "r²SCAN+rVV10", "program": "dft", "energy_above_hull_meV_per_atom": 0, "magnetic_order": "antiferromagnetic"}, "notes_on_the_results": {"notes": ["In 10²¹ V/m², Vzz comes out as +0.01 (asymmetry 0.00) at Pa. That isn't given as a value, since the f shell may be partly filled, and this calculation can't be relied on for which of its orbitals are filled.", "Among the atoms of At, Vzz lies along 3 different directions.", "By Löwdin's projections, At's p orbital along the axis of Vzz holds 1.68 electrons, and the two across it 1.82 each on average. These counts move charge from anions to cations, so they compare only between sites with like neighbours, and to about 0.03 electron. In our tests an imbalance of under 0.2 electron followed the gradient poorly.", "The remaining notes are on the crystal's structure and ground state.", "The ground state's moments on protactinium are the spins alone, without the orbital moments that spin–orbit coupling brings. The real moments on protactinium, and their order, may be quite different, or they may vanish.", "The spins lie 8.5 Å or more apart and hardly couple, so they would be paramagnetic at all but the lowest temperatures.", "The ground state's band edges weren't searched for again with spin–orbit coupling, so its gap with that may be too wide."]}, "run_times": {"this_property": ["r²SCAN+rVV10 single point with electric field gradients (18 atoms, 54 k-points, spin-polarised): 57 s on 16 vCPUs (Intel Xeon).", "r²SCAN+rVV10 single point (18 atoms, 54 k-points, spin-polarised): 90 s on 16 vCPUs (Intel Xeon).", "Together these used 39 vCPU-minutes."]}}